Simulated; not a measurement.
{"formula": "EuB2H6", "space_group": "C2/m", "property": "magnetic ordering temperature, exchange couplings and magnons", "method": {"name": "r²SCAN+U (U = 5.4 eV on Eu) linear response, with a classical Monte Carlo", "program": "The DFT code and UppASD 6.0.2", "known_error": "It gave 0.5 to 2.9 times the measured one, and came within a quarter for none."}, "notes": ["The spins are turned slightly, with all the electrons free to relax, and the energy is mapped on E = −Σ J e·e over pairs of unit vectors, so a positive J favours parallel spins.", "The Curie–Weiss temperature is much rougher than an ordering temperature, and can have the wrong sign where couplings compete.", "A coupling's neighbours are the number of such pairs that an atom of its first site has, on average.", "With the same couplings, quantum spins S would have mean-field and Curie–Weiss temperatures (S + 1)/S times as large as these classical ones.", "The model leaves out the spins' dipolar energy, which matters where they order at a few kelvin.", "With a U the couplings and magnons may still be too strong. Classical spins order too low, which can hide that in the temperature.", "The remaining notes are on the crystal's structure and ground state.", "r²SCAN can make the volume of a compound of divalent Eu 5% too small.", "r²SCAN puts europium's filled 4f states too high, so the real gap may be much wider than r²SCAN's.", "r²SCAN can choose the wrong magnetic order, or give one to a crystal that really has none."], "structure": {"cell": {"a": 6.234, "b": 5.87, "c": 5.148, "beta": 125.49}, "sites": [["Eu", "2a", 0, 0, 0], ["B", "4i", 0.355, 0, 0.8063], ["H", "4i", 0.3907, 0, 0.5963], ["H", "8j", 0.2086, 0.1637, 0.7472]], "relaxed_in": "r²SCAN", "starting_structure": "a calculated one from the Alexandria database"}, "values": {"curie_temperature_K": 4.2, "mean_field_temperature_K": 5.5, "curie_weiss_temperature_K": 5.5, "model_keeps_the_order": true, "magnon_bandwidth_meV": 0.68, "spin_wave_stiffness_meV_Å2": 1.4, "exchange_stiffness_pJ_per_m": 0.05, "mean_spins_with_what_they_induce_μB": {"Eu": 7.0}, "chief_couplings": [{"pair": "Eu–Eu", "distance_Å": 4.28, "neighbours": 4, "J_meV": 0.22}, {"pair": "Eu–Eu", "distance_Å": 5.12, "neighbours": 4, "J_meV": 0.04}, {"pair": "Eu–Eu", "distance_Å": 5.15, "neighbours": 2, "J_meV": 0.08}, {"pair": "Eu–Eu", "distance_Å": 5.3, "neighbours": 2, "J_meV": 0.06}, {"pair": "Eu–Eu", "distance_Å": 5.87, "neighbours": 2, "J_meV": 0.03}]}, "ground_state": {"method": "r²SCAN", "program": "dft", "energy_above_hull_meV_per_atom": 14, "magnetic_order": "ferromagnetic"}, "notes_on_the_results": {"notes": ["Europium's couplings are weak, so they can be sensitive to the PAW data, to the U, and to the orbitals on which that acts, which here are orthogonalised pseudo-atomic ones.", "In this calculation it is an insulator.", "All of one atom's couplings add up to: Eu +1.42 meV. The model fades them out between 7 and 14 Å, and each sum is of the faded ones, though the chief couplings are given whole.", "In the model this order is stable against every small turn, so no spiral, canting or other order lies lower.", "The magnons are from linear spin-wave theory without anisotropy. Their stiffness is the geometric mean of three principal values that run from 0.97 to 1.8 meV Å².", "The response is on a k-mesh of 252 points, with a smearing of 0.05 eV."]}, "run_times": {"this_property": ["r²SCAN+U single point (9 atoms, 200 k-points, spin-polarised, light settings): 9 s on 4 vCPUs (Intel Xeon).", "r²SCAN+U single point with exchange couplings (9 atoms, 252 k-points, spin-polarised): 2.2 min on 4 vCPUs (Intel Xeon).", "UppASD, classical Heisenberg Monte Carlo temperature scan with the model's ground state and spin waves (1 spin and 75 couplings per cell, supercells of some thousands of spins): 2.2 min on 2 vCPUs (AMD EPYC).", "Together these used 14 vCPU-minutes."]}}